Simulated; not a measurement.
{"property": "binding of a point defect to a dislocation", "host": "C", "host_structure": "diamond-cubic", "dislocation": "Frank partial of interstitial type", "burgers_vector": "1/3⟨111⟩, 2.06 Å long", "line": "⟨110⟩", "fault_plane": "{111}", "form": "5/7 ring, with every atom fourfold (rings as seen along the line)", "defect": "N in place of C", "series": ["Substitutes for C, and its vacancy, at the Frank partial of interstitial type in diamond, by defect", "N in place of C at the dislocations of diamond, by dislocation", "Substitutional N at the Frank partial of interstitial type in diamond-cubic elements, by host"], "definition": "The defect's energy in the perfect crystal less that at its best place found at the core, each over the same cell without it, so that a positive value means attraction. The defect is defined by the atoms added and removed, and may take any shape. The main value has the Fermi level at the middle of each method's own gap, and on each side the charge that HSE06 makes stable there, among those found. The cores' own bands keep their filling.", "cell": "A periodic cell of 624 atoms, 10.1 Å long along the line, has two straight dislocations of opposite sign, joined by a ribbon of extrinsic stacking fault. Each lies 13 Å from the nearest other, and the cell was strained to cancel its mean stress, except along the line. One dislocation takes the defect.", "method": "Plane-wave PAW DFT in our DFT code, at 0 K, with no vibrations or spin–orbit coupling. Every run has a cutoff of 330 eV (the middle of its fade, and below the program's default for many elements) and Gaussian smearing of 0.01 eV. r²SCAN relaxed the structures, at its own lattice. The values in HSE06 and a dielectric-dependent r²SCAN hybrid (17.3% exact exchange, which is 1/ε∞ in r²SCAN) are single points on those. Each supercell's energy follows our DFT code's search for lower electronic states, magnetic ones included. The reference is a perfect supercell of 576 atoms with the same length along the line. Forces are under 0.02 eV/Å, at the k-point (¼, ¼, ¼). Charged cells have Kumagai and Oba's correction, with r²SCAN's static permittivity (a mean of 5.8), and the two cells are aligned by the potential at the atoms farthest from the cores. A charge counts only where our own test finds its carriers bound to the defect, and not spread through the cell or along a core. A carrier that only a hybrid's own relaxation would trap is missed.", "search": "At the core the learned potential PET-MAD made 65 relaxations, from unlike sites and from random leaps. At each charge of the main search another learned potential relaxed 45 starts. DFT relaxed 15 structures: the lowest of those and some sites picked for their strain or bonding, and at other charges its own lowest and some with a bond opened. The perfect crystal was searched likewise, with 7 in DFT.", "known_errors": "This kind of calculation missed its small check against measurements. In Si, r²SCAN binds neutral O 44% and neutral B 90% more strongly than measured, and neutral Au 53% more weakly, though measurements average over sites. A weaker check of sites, mostly against images of nitride alloys, passed with 9 of 10: in eight cases in GaN, AlN and diamond (four from one experiment) r²SCAN puts the solute on the observed side of the core, as its size alone would, and in GaN it picks the dislocation that gathers more Al, but not the one that gathers more Mg. Binding energies in other hosts, and the charge levels, are unchecked. In 15 repeats, a cell with 1.8 times the atoms changed r²SCAN's binding by 0.025 eV (3%) on average, and by up to 0.08 eV (20%) for a charged dopant in GaAs. In 5, a longer line changed it by 0.016 eV (1%) on average. In 29 random cases, two searches from different seeds, one twice as wide and neither with exchanges of atoms, gave main values within 0.05 eV in 25. For a vacancy and an interstitial in SiC they differed by 0.6 and 0.7 eV (19 and 66%). In 6 cases the energy at some charge differed by over 0.1 eV, so the other charges and the levels are less sure. On 67 bindings in 14 semiconductors, r²SCAN in VASP differed by 0.024 eV (2%) on average, and at most by 0.18 eV (43%), for Cu in InP. That leaves out five in which VASP ended in another spin state, and those in which it gave no value. In 58 tests of r²SCAN, PBEsol and RPBE on small cells, these settings gave forces within 0.5% of those at 600 eV with the default cores.", "charge": {"at_the_core": 0, "in_the_perfect_crystal": 1}, "binding_energy_eV": {"r²SCAN": 2.07, "HSE06": 1.94, "dielectric-dependent r²SCAN hybrid": 2.15}, "agreement": "All find attraction. They span 0.21 eV, or 10% of their mean size.", "by_charge": {"+1": {"r²SCAN at the core": "4 C at 1.43–1.54 Å, 0.0 μB", "r²SCAN in the perfect crystal": "4 C at 1.56 Å, 0.0 μB", "binding_eV": {"r²SCAN": 0.88, "HSE06": 0.92}}, "0": {"r²SCAN at the core": "3 C at 1.42–1.57 Å, 1.0 μB", "r²SCAN in the perfect crystal": "3 C at 1.47 Å, 1.0 μB", "binding_eV": {"r²SCAN": 2.68, "HSE06": 2.72}}, "−1": {"r²SCAN at the core": "3 C at 1.36–1.43 Å, 0.0 μB", "r²SCAN in the perfect crystal": "3 C at 1.44 Å, 0.0 μB", "binding_eV": {"r²SCAN": 3.97, "HSE06": 4.05}}}, "charge_levels": {"about": "Transitions between the charges that count, in eV above the perfect crystal's valence edge, so with no shallow, hydrogen-like ones. HSE06 has only the charges that r²SCAN makes stable, or nearly so, in or near its gap, at the core or in the crystal. The core's are given only within the window in which the clean core stays neutral, as judged by the clean array's bands and by opening a bond to trap two carriers. Here it's narrowed by a deeper trap, which separate runs found by relaxing a guest's charged form without the guest.", "r²SCAN": {"crystal's_gap": 4.38, "in_the_perfect_crystal": {"+1/0": 2.8, "0/−1": 4.01}, "window": [0.14, 3.3], "at_the_core": {"+1/0": 1.0, "0/−1": 2.72}, "binding_eV_with_the_Fermi_level_at_the_window's_ends": [0.88, 3.26]}, "HSE06": {"crystal's_gap": 5.29, "in_the_perfect_crystal": {"+1/0": 3.43, "0/−1": 4.58}, "window": [0.15, 3.95], "at_the_core": {"+1/0": 1.62, "0/−1": 3.26}, "binding_eV_with_the_Fermi_level_at_the_window's_ends": [0.92, 3.42]}}, "by_place": {"about": "r²SCAN's binding at each unlike place that it relaxed, with the charge +1 there and in the perfect crystal.", "columns": ["x from the core's middle (Å)", "y", "the clean site's volume (% over the crystal's)", "nearest atoms", "binding (eV)"], "rows": [[2.4, -1.0, -14.4, "4 C at 1.43–1.54 Å", 0.88], [2.4, 0.4, -14.3, "4 C at 1.43–1.55 Å", 0.88], [1.0, 0.6, -2.4, "3 C at 1.43–1.48 Å", 0.83], [-1.5, 1.8, 18.4, "3 C at 1.50–1.60 Å", 0.36], [-1.6, -0.3, 11.5, "3 C at 1.44–1.66 Å", 0.33], [5.0, -7.2, 0.1, "4 C at 1.53–1.58 Å", 0.03, "between the dislocations"]]}, "structures_in_r²SCAN": {"about": "Of the main states. Atoms are given in Å from the guest, with z along the line, and at the core y normal to {111}. The crystal's nearest neighbours are 1.54 Å apart. A Löwdin charge depends on its basis, and suits only a comparison of the two places.", "clean_core": {"period_ang": 2.52, "in_5.03_ang_of_line": {"rings_of_3_4_5_or_7_atoms": {"5": 4, "7": 6}, "atoms_without_their_four_usual_neighbours": {}}, "shortest_and_longest_bonds_ang": {"C–C": [1.44, 1.8]}, "least_and_greatest_bond_angle_deg": [94, 130]}, "at_the_core": {"ang_from_the_core's_middle": 1.7, "side": "away from the extra half-plane (stretched)", "clean_site's_Voronoi_volume_percent_over_the_crystal's": 11.5, "clean_site's_neighbours": {"C": 4}, "electron's_potential_energy_at_the_clean_site_over_the_far_atoms'_eV": -0.42, "nearest_atoms": "3 C at 1.42–1.57 Å", "ang_off_its_site": 0.28, "host_atoms_that_moved_over_0.3_bonds": 0, "Lowdin_charge_e": -0.2, "moment_added_to_the_cell_muB": 1.0, "guest's_Hirshfeld_moment_muB": 0.1, "atoms": ["N 0.00 0.00 0.00", "C 0.74 -0.35 -1.16", "C -1.43 -0.30 -0.15", "C 0.74 -0.44 1.31", "C 2.11 0.18 -0.71", "C -1.47 -1.87 -0.23", "C 0.15 2.38 -0.34", "C -2.16 0.32 1.05", "C 0.79 -2.04 1.08", "C 0.03 0.23 2.44", "C 0.01 0.27 -2.55", "C 0.80 -2.02 -1.46", "C -2.15 0.33 -1.46", "C -0.71 -2.44 1.02", "C -1.45 -0.22 2.35"]}, "in_the_perfect_crystal": {"nearest_atoms": "4 C at 1.56 Å", "ang_off_its_site": 0.0, "host_atoms_that_moved_over_0.3_bonds": 0, "Lowdin_charge_e": 0.0, "moment_added_to_the_cell_muB": 0.0, "charge_correction_eV": 0.2, "atoms": ["N 0.00 0.00 0.00", "C 0.00 1.56 0.00", "C 0.73 -0.52 1.27", "C 0.73 -0.52 -1.27", "C -1.47 -0.52 0.00", "C 1.46 2.05 0.00", "C -0.73 2.05 -1.26", "C -0.73 2.05 1.26", "C 2.18 0.00 -1.25", "C 2.18 0.00 1.25", "C 0.72 -2.06 -1.25", "C 0.72 -2.06 1.25", "C -2.18 0.00 -1.26", "C -2.18 0.00 1.26", "C -0.01 0.00 -2.52", "C -1.45 -2.06 0.00", "C -0.01 0.00 2.52"]}}, "run_times": ["r²SCAN relaxation of the host alone in the dipole's cell, with a search for lower electronic states, in our DFT code (624 atoms): 456 s on 8 vCPUs (AMD EPYC).", "a search of a defect's sites and shapes, with the learned potential PET-MAD, 2 runs (576 to 624 atoms): 216 to 398 s each on 16 vCPUs (AMD EPYC, Intel Xeon).", "r²SCAN relaxation of the defect in the dipole's cell, with a search for lower electronic states, in our DFT code, 15 runs (624 atoms): 15 to 35 s each on one H100.", "relaxations with a learned potential, and not DFT, 8 runs (576 to 624 atoms): 7 to 18 s each on one shared H100.", "r²SCAN relaxation of the host after the guest has left, in the dipole's cell, with a search for lower electronic states, in our DFT code, 2 runs (624 atoms): 17 to 20 s each on one H100.", "HSE06 single point of the defect in the dipole's cell, with a search for lower electronic states, in our DFT code, 3 runs (624 atoms): 25 to 31 s each on one H100.", "HSE06 single point of the host alone in the dipole's cell, with a search for lower electronic states, in our DFT code (624 atoms): 30 s on one H200.", "r²SCAN relaxation of carriers that the clean core traps, in the dipole's cell, with a search for lower electronic states, in our DFT code, 2 runs (624 atoms): 412 to 2,054 s each on 8 vCPUs (AMD EPYC).", "dielectric-dependent r²SCAN hybrid single point of the defect in the dipole's cell, with a search for lower electronic states, in our DFT code (624 atoms): 30 s on one H100.", "dielectric-dependent r²SCAN hybrid single point of the host alone in the dipole's cell, with a search for lower electronic states, in our DFT code (624 atoms): 30 s on one H200.", "r²SCAN relaxation of the host alone in the perfect supercell, with a search for lower electronic states, in our DFT code (576 atoms): 261 s on 8 vCPUs (AMD EPYC).", "r²SCAN relaxation of the defect in the perfect supercell, with a search for lower electronic states, in our DFT code, 7 runs (576 atoms): 13 to 24 s each on one H100.", "HSE06 single point of the defect in the perfect supercell, with a search for lower electronic states, in our DFT code, 3 runs (576 atoms): 22 to 26 s each on one H100.", "HSE06 single point of the host alone in the perfect supercell, with a search for lower electronic states, in our DFT code (576 atoms): 25 s on one H200.", "dielectric-dependent r²SCAN hybrid single point of the defect in the perfect supercell, with a search for lower electronic states, in our DFT code (576 atoms): 27 s on one H100.", "dielectric-dependent r²SCAN hybrid single point of the host alone in the perfect supercell, with a search for lower electronic states, in our DFT code (576 atoms): 42 s on one H200."]}